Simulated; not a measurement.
{"formula": "Hf2V3Ni", "space_group": "R-3m", "property": "phonon-limited electrical resistivity", "method": {"name": "Harmonic phonons and their coupling to the electrons by linear response in r²SCAN, without spin–orbit coupling, and then the Boltzmann equation, whose result our own script scales to the converged plasma energy", "program": "dft", "known_error": "In our tests it gave 0.35 to 1.6 times the measured resistivities of 37 compounds, and typically 0.85 times."}, "notes": ["Its metals are perfectly ordered here, and a real alloy of them may not be. The resistivity is the ordered model's. Scattering by disorder is left out, and can far outweigh the phonons', so the disordered alloy's may be many times higher.", "The mesh of phonons stands for a supercell 12 Å wide. The electrons' smearing of 0.4 eV, with which the phonons were calculated, can hide a weak charge-density wave. For the sums over the Fermi surface, the phonons and their coupling were interpolated onto a much denser mesh.", "The resistivity that is given without an axis is the inverse of the conductivity's mean over directions, the mean free path is a mean too, and the plasma energy a root mean square.", "In our tests on 20 superconductors, λ in r²SCAN was typically 1.5 times the value inferred from experiment."], "caution": "Some of these results are doubtful; see the notes after them.", "values": {"resistivity_300K_microohm_cm": 64, "resistivity_by_axis_300K_microohm_cm": {"a": 56, "c": 89}, "resistivity_rise_300K_percent_per_K": 0.37, "resistivity_77K_microohm_cm": 9.3, "resistivity_of_8nm_wire_along_best_of_three_axes_300K_microohm_cm": 67, "current_weighted_mean_free_path_300K_nm": 2.3, "drude_lifetime_300K_fs": 7.2, "electronic_thermal_conductivity_by_wiedemann_franz_300K_W_per_m_K": 12, "plasma_energy_eV": 3.3, "plasma_energy_by_axis_eV": {"a": 3.5, "c": 2.8}, "root_mean_square_fermi_speed_1e6_m_per_s": 0.26, "states_of_both_spins_at_fermi_level_per_eV_per_atom": 0.97, "electron_phonon_coupling_lambda": 0.68, "transport_electron_phonon_coupling": 0.68, "phonon_energy_below_which_half_of_the_transport_coupling_lies_meV": 19, "phonon_energy_below_which_half_of_the_resistivity_at_77K_lies_meV": 13}, "structure": {"cell": {"a": 5.02, "c": 12.794}, "sites": [["Hf", "6c", 0, 0, 0.3738], ["V", "9d", 0.5, 0, 0.5], ["Ni", "3a", 0, 0, 0]], "relaxed_in": "r²SCAN", "starting_structure": "a calculated one from the Alexandria database"}, "ground_state": {"method": "r²SCAN", "program": "dft", "energy_above_hull_meV_per_atom": 1, "magnetic_order": "none"}, "notes_on_the_results": {"notes": ["The density of states is averaged over much less than 0.1 eV, and a mean over that range differs from it.", "In μΩ cm, the resistivity is 1207 times the transport coupling, λ_tr, over the square of the plasma energy in eV, times 0.95 for how fully 300 K excites the phonons, and times 0.88 for the rest: the current favours the states that scatter least, and the bands change within kT of the Fermi level. The rise with temperature and the value at 77 K are by Ziman's formula, which at 77 K lay 10 to 80% above the full Boltzmann equation in our tests.", "The mean free path is so short that a real crystal's resistivity would begin to saturate, below the value given. The wire is a square one along the best of three directions at right angles, whose walls scatter every electron diffusely. Wires in other directions may differ: in our two tests on cubic metals, they gave up to 7% more in NiAl, and about twice as much in ReO₃.", "The mean free path isn't scaled to the converged plasma energy, and its convergence with the mesh for the Fermi surface wasn't checked. With an eighth of the points on the mesh for the Fermi surface, the resistivity comes out within 1%, and the wire's differs by under 1%. The density of states on the mesh for the Fermi surface is 6% above the converged one, so λ is probably about as much too high. The figure that is given for the states at the Fermi level is the converged one, and not the mesh's. There were 2 runs, in which the phonons' mesh, the k-points and the Fermi surface's mesh stood for supercells of the following widths. At 12, 37 and 99 Å, the Fermi surface wasn't well resolved, and λ was 0.68. The run at 12, 37 and 148 Å gave this result. The phonons' own mesh wasn't refined. At q = (0, 0, 1.5) and q = (0.5, 0, 0.5) in the reciprocal axes of the cell that is given, where a distortion would double the primitive cell, the phonons are merely interpolated, so an instability there could be missed."]}, "run_times": {"this_property": ["r²SCAN single point, 2 runs (6 atoms): 7 s (98 k-points) and 19 s (1,024 k-points) on 4 vCPUs (Intel Xeon).", "r²SCAN relaxation (6 atoms, 432 k-points, 2 steps): 11 s on 4 vCPUs (Intel Xeon).", "r²SCAN DFPT electron–phonon coupling with its ground state, Boltzmann resistivity and Eliashberg equations, 2 runs (6 atoms, 432 k-points, 16-point q-mesh): 22 min (8,192-point fine k- and q-mesh) and 30 min (27,648-point fine k- and q-mesh) on 60 vCPUs (Intel Xeon).", "Together these used 52 vCPU-hours."]}}